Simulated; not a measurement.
{"formula": "ScSbS3", "space_group": "P2_1/m", "property": "one free layer's structure and bands, and the energy to peel it off the crystal", "method": {"name": "r²SCAN+rVV10, with HSE06 for the gap that is marked so", "program": "dft", "known_error": "In our tests its exfoliation energies lay within the wide scatter of measurements for three crystals and 35% under the one measurement for a fourth, the gaps of 11 monolayers were on average a fifth narrower than tunnelling spectra give on a substrate (which itself narrows them), and the ionisation energies of three dichalcogenides were within 0.15 eV of the usual values on a substrate, so that with the narrow gaps their affinities came out 0.4 to 0.6 eV too large, while wide-gap BN's ionisation energy was 1.5 eV too small. Those tests were all without HSE06."}, "notes": ["X lies along the layer's a, and Y along its b.", "The layer's other figures leave out spin–orbit coupling.", "The shortest contact between the crystal's layers is S–S.", "The layer was relaxed with about 14 Å of vacuum between its images, keeping its symmetry, and wasn't tested for distortions or unstable vibrations. Its cell is converged to about 0.3% by its stress, with any steps made between relaxations in fixed cells.", "The space group and the ground state are the bulk crystal's, as are the sizes of the errors in the later notes, though their warnings about the method hold for the layer too.", "The remaining notes are on the crystal's structure and ground state.", "Without spin–orbit coupling, a narrow gap in r²SCAN+rVV10 of a compound of Sb, Te, Hg or Tl can be too wide as well as too narrow."], "caution": "Some of these results are doubtful; see the notes after them.", "values": {"exfoliation_energy_meV_per_Å2": 16.2, "exfoliation_energy_meV_per_atom": 41, "exfoliation_energy_from_a_better_stacking_meV_per_Å2": 16.4, "layer_band_gap_eV": 1.06, "layer_gap_is_direct": false, "layer_least_direct_gap_eV": 1.39, "layer_valence_top_at": "Y", "layer_conduction_bottom_at": "Γ", "layer_band_gap_hse06_eV": 1.49, "layer_band_gap_with_spin_orbit_eV": 1.04, "layer_ionisation_energy_eV": 5.84, "layer_electron_affinity_eV": 4.78, "layer_magnetic_order": "none", "layer_thickness_between_outermost_nuclei_Å": 6.17, "layer_strain_when_freed_percent": {"least": -0.3, "greatest": -0.1}, "layer_spacing_in_the_crystal_Å": 9.11, "shortest_contact_between_layers_Å": 3.72}, "structure": {"free_layer": {"layer_group_in_its_standard_setting": "p2_1/m11", "cell": {"a": 3.741, "b": 6.796, "gamma": 90.0}, "columns": ["element", "x", "y", "height_Å"], "atoms": [["Sc", 0.25, 0.9341, -1.621], ["Sc", 0.75, 0.0659, 1.621], ["Sb", 0.75, 0.4223, -1.83], ["Sb", 0.25, 0.5777, 1.83], ["S", 0.25, 0.602, -3.084], ["S", 0.75, 0.0976, -3.009], ["S", 0.75, 0.7863, -0.114], ["S", 0.25, 0.2137, 0.114], ["S", 0.25, 0.9024, 3.009], ["S", 0.75, 0.398, 3.084]], "relaxed_in": "r²SCAN+rVV10"}, "bulk_crystal": {"cell": {"a": 6.814, "b": 3.745, "c": 9.111, "beta": 90.57}, "sites": [["Sc", "2e", 0.0678, 0.25, 0.1784], ["Sb", "2e", 0.4196, 0.25, 0.8014], ["S", "2e", 0.0946, 0.25, 0.6704], ["S", "2e", 0.4029, 0.25, 0.336], ["S", "2e", 0.7872, 0.25, 0.9872]], "relaxed_in": "r²SCAN+rVV10", "starting_structure": "a calculated one from the Alexandria database"}}, "ground_state": {"method": "r²SCAN+rVV10", "program": "dft", "energy_above_hull_meV_per_atom": 48, "magnetic_order": "none"}, "notes_on_the_results": {"notes": ["By an estimate from runs of rigid layers, the crystal would gain 0.3 meV/Å² by sliding its layers to another stacking.", "Where the edges lie is less sure than the gap, since other valleys may come close.", "In HSE06, by the DFT code, at the same positions and without spin–orbit coupling, the layer's gap is 1.49 eV, indirect by 0.40 eV. The crystal's gap in HSE06 is 1.33 eV.", "In the DFT code's r²SCAN+rVV10, the layer's gap is 1.04 eV with spin–orbit coupling and 1.06 eV without."]}, "run_times": {"this_property": ["r²SCAN+rVV10 single point, 7 runs (10 atoms, 180 k-points): 5 to 10 s each on 16 vCPUs, summing to 53 s.", "r²SCAN+rVV10 single point, 3 runs (10 atoms, cell with vacuum): from 18 s (45 k-points) to 62 s (24 k-points) on 4 vCPUs, summing to 1.9 min.", "r²SCAN+rVV10 relaxation in a fixed cell, 4 runs (10 atoms, 45 k-points, cell with vacuum): from 21 s to 48 s (both of those: 5 steps) on 16 vCPUs, summing to 2.2 min.", "r²SCAN+rVV10 single point with band energies, 3 runs (10 atoms): from 13 s (24 k-points, bands at 53 k-points, cell with vacuum) to 21 s (18 k-points, bands at 53 k-points) on 16 vCPUs, summing to 50 s.", "r²SCAN+rVV10 single point with band energies (10 atoms, 18 k-points, bands at 22 k-points): 59 s on 4 vCPUs (Intel Xeon).", "HSE06 single point with band energies (10 atoms, 30 k-points, bands at 3 k-points): 1.7 min on 32 vCPUs (AMD EPYC).", "HSE06 single point with band energies (10 atoms, 72 k-points, bands at 1 k-point): 97 s on 16 vCPUs (Intel Xeon).", "r²SCAN+rVV10+SOC single point with band energies (10 atoms, 18 k-points, bands at 13 k-points, cell with vacuum): 69 s on 16 vCPUs (Intel Xeon).", "Together these used 2.9 vCPU-hours."]}}